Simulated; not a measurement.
{"formula": "Ca2MnRh2", "space_group": "Immm", "property": "electric field gradients and quadrupole couplings", "method": {"name": "r²SCAN", "program": "dft", "known_error": "In our tests on 74 crystals, none a known magnet or with a U, 83 quadrupole couplings lay typically 10% from the measured ones, but small ones can be far off, and in four salts with nearly degenerate d orbitals Fe's Mössbauer splittings were mostly 1.6 to 3 times too large."}, "notes": ["The gradients are for atoms at rest. Vzz is the tensor's principal value of largest size. A coupling is the size of eQVzz/h, for the isotope's tabulated quadrupole moment Q (Stone, IAEA, INDC(NDS)-0833, 2021).", "The gradients are those of the magnetic state, whose order, uneven filling of the orbitals or slight distortion can give a site a gradient or an asymmetry that the structure's symmetry forbids. Where it makes a site's atoms differ, the largest is given. An NQR line leaves out the hyperfine field of that order, which would split it.", "The remaining notes are on the crystal's structure and ground state.", "r²SCAN can give a metal moments that are too large, or that the real one lacks, and can choose the wrong order."], "caution": "Some of these results are doubtful; see the notes after them.", "values": {"sites": {"Ca": {"Vzz_1e21_V_per_m2": -2.87, "asymmetry": 0.37, "isotope": "43Ca", "quadrupole_coupling_size_MHz": 2.83, "highest_NQR_line_MHz": 0.599}, "Mn": {"Vzz_1e21_V_per_m2": 8.34, "asymmetry": 0.5, "Vzz_axis": "along c", "isotope": "55Mn", "quadrupole_coupling_size_MHz": 66.6, "highest_NQR_line_MHz": 19.1}, "Rh": {"Vzz_1e21_V_per_m2": -8.2, "asymmetry": 0.22}}}, "structure": {"cell": {"a": 4.083, "b": 5.694, "c": 8.862}, "sites": [["Ca", "4i", 0, 0, 0.2979], ["Mn", "2b", 0, 0.5, 0.5], ["Rh", "4g", 0, 0.2643, 0]], "relaxed_in": "r²SCAN", "starting_structure": "a calculated one from the Alexandria database"}, "ground_state": {"method": "r²SCAN", "program": "dft", "energy_above_hull_meV_per_atom": 0, "magnetic_order": "antiferromagnetic"}, "notes_on_the_results": {"notes": ["By Löwdin's projections, Mn's d orbitals hold 5.44 electrons, and dxy + dx²−y² − (dxz + dyz)/2 − dz² is +0.15, with z along the axis of Vzz. These counts move charge from anions to cations, so they compare only between sites with like neighbours, and to about 0.03 electron. A positive imbalance makes Vzz more positive, but uneven p orbitals, which aren't counted, often outweigh it.", "At Ca and Rh, a coarser mesh of k-points may change the gradient by up to a quarter, or by 0.04 × 10²¹ V/m² where it is small."]}, "run_times": {"this_property": ["r²SCAN single point with electric field gradients, 2 runs (10 atoms, spin-polarised): 1.8 min (968 k-points) and 3.0 min (2,000 k-points) on 16 vCPUs (AMD EPYC).", "r²SCAN single point (10 atoms, 432 k-points, spin-polarised): 64 s on 16 vCPUs (AMD EPYC).", "Together these used 95 vCPU-minutes."]}}